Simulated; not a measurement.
{"formula": "HoN", "space_group": "Fm-3m", "property": "the gap and the moments in a hybrid functional", "method": {"name": "a hybrid functional, starting from the crystal as relaxed in r²SCAN", "program": "dft", "settings": {"hybrid": "PBE0"}, "run_in": "PBE0", "as_run": ["The DFT code calculated the crystal as relaxed in r²SCAN, with no atom moved, in PBE0, which has 25% exact exchange at every range, with the rest of exchange and correlation from PBE."], "in_general": "Bands and any moments are made self-consistent in the hybrid from the ground state's magnetic order, with atoms held and without spin–orbit coupling. The less a crystal screens, the more exact exchange it needs. In our tests against 125 nonmagnetic solids' measured gaps, HSE06 was mostly nearer where PBE0 gave under 5 eV, which averaged 0.5 too wide. PBE0 was nearer above. Beyond 6.5 eV both fell short. The DFT code gives the levels and the moments, and our own scripts find the band edges among them.", "caveats": ["The 4f electrons of Ho are held in the core, so these bands lack their levels, some of which may really lie inside a gap.", "Our PAW files hold the 4f electrons of Ho in the core, as those of a trivalent ion, so its 4f moments and levels are left out unless a method treats that shell by name."]}, "notes": ["The DFT code calculated the crystal as relaxed in r²SCAN, with no atom moved, in PBE0, which has 25% exact exchange at every range, with the rest of exchange and correlation from PBE.", "The 4f electrons of Ho are held in the core, so these bands lack their levels, some of which may really lie inside a gap."], "values": {"band_gap_by_PBE0_in_eV": 1.53}, "structure": {"cell": {"a": 4.85}, "sites": [["Ho", "4a", 0, 0, 0], ["N", "4b", 0.5, 0.5, 0.5]], "relaxed_in": "r²SCAN", "starting_structure": "a measured one from the Crystallography Open Database"}, "notes_on_the_results": {"notes": ["Band gap (PBE0): 1.53 eV, indirect, from Γ to X. The least direct gap is 2.00 eV, at X. r²SCAN's own gap is 0.41 eV, and its least direct gap is 0.81 eV."]}, "run_times": {"this_calculation": ["PBE0 single point (2 atoms, 8×8×8 k-mesh): 12 s on 16 vCPUs (Intel Xeon)."]}}